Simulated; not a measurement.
{"formula": "Cs2SrSnO4", "space_group": "I-4", "property": "refractive index and optical absorption", "method": {"name": "r²SCAN by independent particles, moved to HSE06's gap, without excitons, local fields, phonons or spin–orbit coupling", "program": "dft", "known_error": "In our tests on 54 crystals with direct gaps over 1.2 eV, it missed the refractive index measured below the gap by 3% on average, while Abbe numbers were about a quarter too high, and absorption near the edge was often only half the measured."}, "notes": ["The remaining notes are on the crystal's structure and ground state.", "The gap in r²SCAN is typically 20 to 30% too narrow, by our tests."], "structure": {"cell": {"a": 6.505, "c": 8.893}, "sites": [["Cs", "2a", 0, 0, 0], ["Cs", "2c", 0, 0.5, 0.25], ["Sr", "2b", 0, 0, 0.5], ["Sn", "2d", 0, 0.5, 0.75], ["O", "8g", 0.1382, 0.2847, 0.632]], "relaxed_in": "r²SCAN", "starting_structure": "a calculated one from the Alexandria database"}, "values": {"refractive_index_at_long_wavelengths": 1.73, "electronic_permittivity": 2.99, "refractive_index_at_589_nm": 1.76, "refractive_index_at_589_nm_by_polarisation": {"across c": 1.77, "along c": 1.74}, "birefringence_at_long_wavelengths": 0.027, "birefringence_at_589_nm": 0.028, "abbe_number": 32, "onset_of_direct_absorption_at_1_per_μm_eV": 4.7, "onset_above_band_gap_eV": 0.45, "onset_of_direct_absorption_at_10_per_μm_eV": 5.16, "direct_absorption_at_589_nm_per_μm": 0, "efficiency_of_an_ideal_solar_cell_0.5_μm_thick_by_direct_absorption_percent": 0.0}, "ground_state": {"method": "r²SCAN", "program": "dft", "energy_above_hull_meV_per_atom": 58, "magnetic_order": "none"}, "notes_on_the_results": {"notes": ["Every transition is moved up by 0.97 eV, which makes the least direct gap 4.25 eV, as in HSE06. That is also its band gap.", "The transition across r²SCAN's least direct gap, at Γ, is weak: its Kane energy 2|p|²/m is 0.09 eV, as a mean over polarisations (0.14 across c and 0.00 along c). That is summed over the 2 transitions within about 0.03 eV of the lowest. The first transition at that point whose mean Kane energy is 1 eV or more lies 0.45 eV higher.", "Direct absorption that is under 1 per μm, but can still matter in a thick piece, begins at the least direct gap of 4.25 eV.", "The polarisations' onsets lie close together: their spread, from where one reaches 1 per μm to where all do, is 0.06 eV.", "Up to 11 eV, the mean ε₂, smoothed by 0.1 eV, has peaks of 2.9 at 6.1 eV, 2.8 at 7.6 eV and 3.2 at 9.3 eV.", "The onsets share the error of HSE06's gap. In our tests on crystals other than halides to which it gave 4 to 6 eV, HSE06 missed 14 measured band gaps by 0.4 eV on average, nearly always too narrow, and 28 edges of absorption by as much, either way."]}, "run_times": {"this_property": ["HSE06 single point with band energies (8 atoms, 3×3×3 k-mesh, bands at 5 k-points): 21 s on 16 vCPUs (Intel Xeon).", "r²SCAN single point with independent-particle optics (8 atoms, 108 k-points, 74 bands, k·p interpolation between the k-points): 68 s on 4 vCPUs (Intel Xeon).", "r²SCAN single point with independent-particle optics (8 atoms, 108 k-points, 1 k-point for the optics, 22 empty bands): 26 s on 4 vCPUs (Intel Xeon).", "Together these used 12 vCPU-minutes."]}}